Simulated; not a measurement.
{"formula": "MgZrN2", "space_group": "R-3m", "property": "point defect", "of": {"defect": "O on N's site"}, "method": {"name": "HSE06 supercell at one k-point, with the atoms held where r²SCAN left them after a search in PBEsol, and corrected for its size", "program": "VASP 6.6.1, with our DFT code for the band gap and the permittivities, and pydefect 0.10.1 for the correction"}, "notes": ["Charges from +1 to −1 were calculated, in a supercell of 60 atoms whose images lie 9.6 Å apart. There, at one mean-value k-point, away from Γ, VASP relaxed ten defect structures with PBEsol, and then, with r²SCAN, the best at each charge that the defect held. A relaxation stops, often at its first step in the second functional, once it is predicted to gain under 4 meV more in the first or 8 meV in the second, and that gain is counted. One that runs out of steps may have up to 50 meV left. The size correction (after Kumagai and Oba) uses a static permittivity of 24 to 62 by axis.", "Only the nearest neighbours are listed, so longer bonds may be left out.", "A shallow level's depth isn't the hybrid's own, since the model takes its mass and permittivity from the study in r²SCAN.", "The remaining notes are on the crystal's structure and ground state.", "The gap in r²SCAN is typically 20 to 30% too narrow, by our tests."], "caution": "Some of these results are doubtful; see the notes after them.", "values": {"host_band_gap_eV": 2.04, "stable_charges": [1, 0], "further_charges_may_be_stable": true, "transition_levels": [{"charges": "+1/0", "above_valence_band_eV": 2.04, "below_conduction_band_eV": 0.0, "kind": "shallow donor"}]}, "structure": {"cell": {"a": 3.214, "c": 15.383}, "sites": [["Mg", "3a", 0, 0, 0], ["Zr", "3b", 0, 0, 0.5], ["N", "6c", 0, 0, 0.2461]], "relaxed_in": "r²SCAN", "starting_structure": "a calculated one from the Alexandria database"}, "ground_state": {"method": "r²SCAN", "program": "our DFT code", "energy_above_hull_meV_per_atom": 11, "magnetic_order": "none"}, "notes_on_the_results": {"notes": ["VASP then ran HSE06 on two of the defect's structures and on the perfect cell, with the atoms held. Those are the states that were stable in r²SCAN or might become so, and the hybrid hasn't tested any other charge. The valence-band top is the perfect cell's highest level, moved by r²SCAN's step from its k-point to the true top, and the gap of 2.0 eV is HSE06's by our DFT code.", "As the Fermi level rises through the gap, the defect's charge goes from +1 to 0. (+1/0) is shallow: no deeper state of its electron was found, and a hydrogen-like model with a calculated band mass of 0.38 free-electron masses binds it by under 0.01 eV. No negative state was found to be stable in the gap.", "Counting from the valence-band top, the study from r²SCAN's energies, in the same gap, has (+1/0) shallow, under 0.01 eV from the conduction-band bottom by a hydrogen-like model.", "At a charge of +1, it has 3 Mg at 2.29 Å and 3 Zr at 2.32 Å, where N had 3 Zr at 2.22 Å and 3 Mg at 2.29 Å.", "In HSE06 some of the charge is in a band at a charge of 0, so that state is left out.", "At a charge of −1 the extra electrons spread widely from each of the search's usual starting structures that settled in PBEsol, whose conduction band lies too low. So four distorted starting structures were relaxed again at a k-point where that band lies 0.19 eV higher. None gave a settled structure with those electrons localised in the gap. A DX centre isn't ruled out.", "These further numbers aren't settled. A state at a charge of 0 isn't counted, since some of the charge is in a band. If it is counted, then by HSE06's own states, at +1 and 0, (+1/0) lies 0.80 eV inside the conduction band. The energy of so spread an electron depends on the cell. At its one k-point, the perfect crystal's lowest empty level lies 1.04 eV above the conduction-band bottom, and the electron gains up to 0.19 eV by exchange with itself.", "The remaining notes are on the crystal's structure and ground state.", "The crystal lies 11 meV per atom above another structure of this formula, one from the Materials Project in space group I4_1/amd."], "on_the_method": {"known_error": "Twenty donors' levels were 0.13 eV from measured ones on average, but the eight deeper than 0.1 eV were 0.3 off and the worst 1.2."}}, "run_times": {"this_property": ["Our DFT code, r²SCAN single point (4 atoms, 196 k-points): 5 s on 4 vCPUs (AMD EPYC).", "Our DFT code, HSE06 single point with band energies (4 atoms, 432 k-points, bands at 2 k-points): 21 s on 16 vCPUs (AMD EPYC).", "Our DFT code, r²SCAN single point with band energies (4 atoms, 500 k-points, bands at 4 k-points): 5 s on 4 vCPUs (AMD EPYC).", "Our DFT code, r²SCAN DFPT Γ-point phonons, permittivity and Born charges with their ground state (4 atoms, 338 k-points, further k-points of its own for the field's response): 26 s on 4 vCPUs (AMD EPYC).", "pydefect, finite-size charge corrections, 10 runs: 2 s each on 4 vCPUs, summing to 20 s.", "Its runs, timed or not, include those on the perfect crystal, and the semilocal search for the defect's structures."]}}